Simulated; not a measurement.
{"material": "amorphous La₅₀Bi₃₉Hf₁₁ oxide", "nominal_atomic_percent": {"Bi": 15.26, "Hf": 4.31, "La": 19.57, "O": 60.86}, "how_its_cells_were_made": "The learned potential PET-MAD-S 1.6 cooled 6 melts of about 98 atoms (starting temperature 4100 to 4400 K) at 89 to 280 K/ps, with its pressure corrected to DFT's, to 45% of their starting temperature, and then to 300 K in a few ps. VASP, in r²SCAN+rVV10 without spin, then relaxed each glass's atoms and volume at 0 K. Springs kept the hot anions from pairing. So fast a quench leaves more disorder than a real glass has, and the composition may really crystallise or unmix.", "cell": "Number 5 of 6. One cell's values scatter about the glass's.", "atoms_in_the_cell": {"Bi": 15, "Hf": 4, "La": 19, "O": 59}, "structure": {"method": "A learned potential's quench, last relaxed in r²SCAN+rVV10 by our DFT code.", "cubic_cell_side_angstrom": 11.781, "positions_angstrom": {"Bi": [[0.58, 5.53, 2.48], [2.84, 9.95, 7.02], [5.77, 3.76, 9.35], [11.78, 9.17, 4.92], [0.93, 10.2, 0.47], [5.03, 2.01, 0.61], [4.64, 10.27, 0.92], [4.57, 7.56, 9.06], [8.58, 10.55, 0.08], [2.16, 4.08, 9.01], [9.43, 4.98, 8.93], [8.4, 10.84, 5.68], [5.34, 4.77, 2.96], [3.8, 1.61, 6.65], [5.51, 9.2, 5.48]], "Hf": [[9.78, 6.83, 5.96], [2.53, 0.48, 10.52], [1.64, 2.7, 0.75], [11.0, 1.49, 10.39]], "La": [[5.63, 11.19, 9.25], [3.39, 7.9, 2.94], [7.78, 7.62, 3.31], [0.46, 7.17, 8.28], [9.02, 3.5, 4.69], [6.51, 7.25, 0.02], [2.68, 0.59, 3.26], [9.17, 3.9, 0.65], [10.7, 10.33, 8.78], [0.76, 4.07, 5.33], [10.35, 7.51, 0.1], [8.47, 1.56, 8.23], [2.22, 6.73, 11.35], [6.31, 1.27, 4.1], [10.91, 1.11, 2.57], [7.78, 8.35, 8.5], [3.1, 6.49, 6.0], [0.29, 0.63, 6.18], [6.53, 5.26, 6.32]], "O": [[8.91, 5.87, 10.79], [7.67, 3.93, 8.24], [9.63, 3.01, 10.04], [11.03, 2.32, 4.91], [2.62, 11.75, 5.75], [8.92, 2.52, 2.57], [5.11, 6.82, 7.17], [0.49, 11.62, 3.92], [1.61, 5.2, 7.22], [9.87, 8.19, 4.38], [3.44, 2.54, 1.83], [8.21, 10.91, 7.79], [6.55, 3.67, 4.3], [1.07, 7.4, 1.64], [10.45, 10.57, 6.12], [0.11, 7.2, 5.85], [6.94, 5.64, 1.84], [5.76, 8.91, 3.28], [10.89, 1.04, 8.32], [10.48, 4.92, 6.1], [4.21, 7.36, 0.79], [6.33, 1.65, 9.21], [8.31, 6.33, 7.39], [0.4, 8.26, 10.54], [3.62, 5.47, 9.79], [9.37, 0.2, 10.36], [5.59, 9.29, 7.97], [0.48, 11.4, 10.41], [2.36, 5.76, 3.89], [5.22, 6.3, 4.39], [3.28, 0.1, 8.75], [2.86, 10.21, 11.19], [1.6, 4.74, 0.81], [8.12, 1.57, 5.84], [8.37, 5.89, 4.75], [10.11, 8.09, 7.73], [0.79, 9.91, 7.21], [7.58, 8.72, 5.81], [1.01, 2.58, 2.69], [4.87, 3.83, 7.51], [4.59, 0.23, 11.3], [10.42, 10.82, 1.11], [1.14, 2.15, 10.38], [6.43, 9.42, 10.63], [0.74, 5.4, 9.88], [8.38, 8.33, 1.12], [2.72, 8.68, 5.15], [5.93, 11.28, 5.57], [4.23, 1.95, 4.61], [9.3, 9.18, 10.38], [6.46, 6.56, 9.6], [11.11, 2.37, 0.5], [2.95, 10.12, 2.25], [10.35, 5.58, 1.46], [5.17, 0.37, 2.14], [2.6, 7.82, 7.95], [1.7, 0.55, 0.85], [1.88, 2.48, 6.52], [3.39, 2.41, 11.06]]}}, "density": {"method": "The volume that VASP's r²SCAN+rVV10 gave after the learned potential's quench.", "known_error": "It was 4% from the measured density (root mean square) in 45 oxide glasses and dense films.", "g_per_cm3": 7.55}, "thermal_conductivity": {"method": "Calculated by the harmonic theory of Allen and Feldman, in r²SCAN+rVV10 without spin, by our plane-wave PAW DFT code. That relaxed the cell's atoms again at its volume, to 0.003 eV/Å, and found its force constants by perturbation theory, at 500 eV and Γ. They were interpolated to 4×4×4 wavevectors, with the long-ranged forces of the Born charges. A mode's diffusivity sums its couplings to the others by the heat flux, and we gave that sum's delta function a Gaussian's standard deviation of 0.81 meV, which is four spacings of the lower half of the modes. The modes have Bose–Einstein statistics, and the structure is frozen at every temperature. Anharmonicity, the long free paths of sound waves, any electrons' heat and a film's interfaces are left out.", "known_error": "It usually reads low, and it failed its check on films. For about 55 bulk oxide glasses at room temperature, it gave a median 0.8 of the measured value, and 0.65 to 1.1 for eight in ten. About a quarter of those were measured as diffusivities, which we multiplied by our own heat capacities. For 19 oxide and nitride films the median was 0.8 too, but that range was 0.5 to 1.6, and it predicted the changes between one laboratory's films no better than assuming none. In–Zn and In–Ga–Zn oxides read 0.45 to 0.75, and no oxide of Hf or Zr could be checked. Other temperatures are nearly unchecked, and the cold values can be much lower still, as Si₃N₄'s was at 100 K.", "cautions": ["Some of these results are doubtful; see the notes after them."], "at_300_k_w_per_m_k": 0.625, "along_x_y_and_z_at_300_k_w_per_m_k": [0.627, 0.649, 0.599], "by_temperature_w_per_m_k": {"100 K": 0.355, "150 K": 0.468, "200 K": 0.543, "250 K": 0.592, "300 K": 0.625, "400 K": 0.664, "500 K": 0.684, "600 K": 0.695}, "notes_on_the_results": {"cautions": ["In this cell, some interpolated modes away from Γ are imaginary, and are left out."]}}, "dielectric_response": {"method": "Perturbation theory in r²SCAN+rVV10 by our DFT code, on a shifted 2×2×2 mesh, with the ions' part from the harmonic modes at Γ. One soft mode can dominate that part in a cell.", "known_error": "These weren't themselves checked against measurements. In 356 oxide cells both constants were a median 2% above those of a method in VASP, whose static constant erred by about 25% against measured oxides. That one was 1.6 to 1.8 times too high for five of nine films with much La or Zr, and only 0.4 to 0.6 of the four highest measured constants, those of Nb₂O₅, SrTa₂O₆, LaLuO₃ and a bismuth borate.", "electronic_dielectric_constant": 4.8, "static_dielectric_constant": 27.6, "mean_born_charges_e": {"Bi": 3.79, "Hf": 4.8, "La": 4.2, "O": -2.64}}, "notes_on_the_results": {"remarks": ["1 of the 6 melts showed Bragg peaks at first, and ended amorphous only when cooled again, faster."]}, "run_times": ["r²SCAN+rVV10 relaxation, perturbation theory with a field and Allen–Feldman sums in our DFT code (97 atoms): 841 s on 16 vCPUs (AMD EPYC)."]}